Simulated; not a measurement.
{"formula": "Sr3Au2", "space_group": "R-3", "property": "barrier to an atom's migration", "of": {"atom": "Sr", "mechanism": "interstitial", "path": "the easiest"}, "method": {"name": "r²SCAN in a supercell, on paths from nudged elastic bands in the learned potential PET-OMat", "program": "The DFT code, with UPET 0.3.1 and ASE 3.30 for the paths", "known_error": ""}, "notes": ["The barrier is the least energy, above the lowest form of one isolated interstitial, at which the hops that were found join into an endless path. The energy to make the interstitial, its binding to other defects, and zero-point motion are left out.", "The potential's own figures, the hops' lengths and the size corrections come from structures that the learned potential PET-OMat relaxed and DFT didn't. The potential was trained on PBE.", "Each energy has its own size correction, for the strain between the defect and its periodic copies, which the potential finds in a cell of 240 atoms.", "Within one search, any second potential only recalculates the energies, with no atom moved, and its figures aren't given here.", "The search follows a limited number of forms and hops, and can miss a lower path.", "Fixed settings of the search for hops, unless a run says otherwise: BFGS relaxes the defect's forms to 0.015 eV/Å or for 150 steps, whichever comes first. Each hop is first relaxed halfway along, in up to 5 of the roomiest ways past the atoms in between. Only hops that may bear on a barrier, and a few more, get a band, by one of those ways. Another way gets one only if its middle lies below that band's top, so a lower way can be missed. A band starts with 5 to 9 images between its ends, and has springs of 1 eV/Å² and the improved tangent. FIRE moves it to 0.3 eV/Å or for 25 steps, and then, with its top image climbing and looser limits for the others, to 0.04 eV/Å or for 80 steps. A band that passes a resting place is split there. A top image that hasn't settled is then moved on its own, by BFGS. A hop is given up if its ends relax to other places, if over 0.12 eV/Å is left on its top image, or if an atom jumps over 2.2 Å between images. In a larger cell BFGS relaxes each form and saddle to 0.01 eV/Å or for 110 steps, with a saddle kept from moving along its unstable mode, or along its band if none is found. It counts as lost there if its fastest atom's distance to one of its 4 nearest neighbours changes by over 0.3 Å. Any band still running 120 minutes into the search is stopped, and so is any relaxation at 180 minutes.", "Fixed settings of the denser bands in PET-OMat: up to 12 hops that still have no saddle, and may decide the easiest path or the barrier that was asked for, get such bands from two starts, and keep the lower. Those have 7 to 35 images between their ends, whatever number the run has set, and springs of 5 eV/Å². FIRE moves them whole for up to 250 steps, and only then do their top images climb, by BFGS. They are given up 220 minutes into the search, and in this potential the search's other two limits on time are 180 minutes longer than usual.", "Fixed settings of DFT's correction of a hop: it takes up to 10 quasi-Newton steps, which start from the potential's force constants and move no atom over 0.2 Å. They end once the next is predicted to change the energy by under 0.02 eV, or 0.06 after the last that is allowed, and that change is added. A saddle whose first forces reach 0.15 eV/Å (rms) is also tested by a step off it, if any step is left.", "The values leave out spin–orbit coupling."], "structure": {"cell": {"a": 9.653, "c": 18.552}, "sites": [["Sr", "3a", 0, 0, 0], ["Sr", "6c", 0, 0, 0.2006], ["Sr", "18f", 0.0115, 0.2624, 0.5931], ["Au", "18f", 0.0239, 0.6115, 0.5673]], "relaxed_in": "r²SCAN", "starting_structure": "a measured one from the Crystallography Open Database"}, "values": {"barrier_eV": 0.23, "path_crosses_the_crystal": "in the ab plane", "hops_calculated_in_DFT": [{"between": "form A and form B", "atoms_move_by_Å": [3.82, 2.99], "saddle_above_the_lowest_form_eV": 0.23}], "energy_above_the_lowest_form_eV": {"form A": 0.0, "form B": 0.04}, "neighbours_of_the_atom_that_moves_farthest": {"at_the_limiting_saddle": "3 Au at 2.97 to 3.20 Å and 4 Sr at 3.14 to 3.44 Å", "nearest_other_atom_there": "Sr at 3.80 Å", "nearest_Au_there_had_they_not_moved": "2.78 to 3.49 Å"}, "size_correction_in_the_barrier_eV": -0.13, "by_the_learned_potential_alone": {"barrier_eV": 0.39, "energies_along_the_limiting_hop_without_size_correction_eV": [0.0, 0.13, 0.31, 0.43, 0.52, 0.46, 0.32, 0.24, 0.15], "limiting_hop_bows_by_Å": 0.3}}, "ground_state": {"method": "r²SCAN", "program": "dft", "energy_above_hull_meV_per_atom": 0, "magnetic_order": "none"}, "notes_on_the_results": {"notes": ["The supercell has 60 atoms and repeats every 12.7 Å, with the crystal's lattice held. The interstitial is neutral, since the crystal is a metal. PET-MAD was tried first, but didn't reach the saddle of a hop that might decide the barrier.", "As the potential relaxes it, without DFT, the interstitial can rest in several forms. Form A is at (0.33, 0.67, 0.00), with 4 Au at 3.25 to 3.51 Å and 5 Sr at 3.27 to 3.82 Å. Form B, which is 0.07 eV higher, is at (0.33, 0.67, 0.17), with 6 Sr at 3.41 Å and 6 Au at 3.62 to 3.77 Å.", "The path that was followed crosses the crystal in the ab plane. With other hops, which only the potential followed here and puts no higher than the limiting one, a path crosses the crystal in all three directions.", "On the potential's interstitial and saddle, r²SCAN found forces of 0.05 eV/Å (rms). Relaxing them in r²SCAN moved atoms by up to 0.10 Å. That took 1 step for the interstitial and 1 step for the saddle.", "Of 8 candidate hops, the potential has a finished band for 6. With no correction for the cell's size, it has the limiting hop's top at 0.52 eV. The lowest hops that this calculation left to the potential are one from form A to form B, of 3.01 Å, with its top at 0.34 eV; one from form A to form B, in which 2 atoms move together, by 5.81 and 2.74 Å, at 0.56 eV; one from form A to form A, in which 2 atoms move together, by 3.82 and 2.74 Å, at 0.57 eV. Those with no finished band include one from form A to form B, in which 2 atoms move, by 6.01 and 3.03 Å, whose roughly relaxed middle lies at 1.08 eV.", "Joining hops into one network in all three directions takes 0.24 eV, by a calculation that rests partly on structures which only the potential relaxed."]}, "run_times": {"this_property": ["The learned potential PET-MAD, relaxations and nudged elastic bands for an interstitial's hops, then single points of the smaller cell in PET-OMat (61 atoms, at least 5 paths, minima and saddles relaxed again with 241 atoms): 26 min on 16 vCPUs (AMD EPYC).", "The learned potential PET-OMat, relaxations and nudged elastic bands for an interstitial's hops, then single points of the smaller cell in PET-MAD (61 atoms, at least 6 paths, minima and saddles relaxed again with 241 atoms): 6.0 min on 16 vCPUs (AMD EPYC).", "The learned potential PET-OMat, finite-difference Hessian to precondition DFT's steps, 3 runs (61 atoms): 37 s each on 4 vCPUs (AMD EPYC), summing to 1.9 min.", "r²SCAN single point, 6 runs (61 atoms, 54 k-points): 3.6 to 4.8 min each on 16 vCPUs (AMD EPYC), summing to 24 min.", "Together these used 15 vCPU-hours."]}}